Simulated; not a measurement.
{"material": "amorphous Al₀.₆Si₀.₄O₁.₇ on InAlAs₂", "family": "amorphous insulators on silicon, germanium and other cubic channels", "design": {"channel": "InAlAs2", "host": "Al", "guest": "Si", "share": 0.4, "nitrogen": 0}, "what": "one periodic stack of amorphous Al₀.₆Si₀.₄O₁.₇ and InAlAs₂(001), with two interfaces", "formula": "Al60In24As40O114Si24", "method": "A stack is periodic, with two abrupt interfaces on InAlAs₂(001), and has no native oxide, interlayer, hydrogen or fixed charge. Both of the channel's faces end in Al and In. The insulator has just enough extra anions to take the electrons of the faces' cut bonds. The channel is an unstrained, ordered cell of eight atoms, and not a random alloy. The insulator was melted and quenched between the faces by the learned potential PET-MAD, with every mass set to 25 u, under restraints that keep the channel whole, its back bonds free of anions, the anions apart and the film unpolarised. Then r²SCAN relaxed it for up to about eight steps at one k-point, with the channel's inner planes held, and lined up the two sides by the potentials at their atoms. The insulator's edges are medians over 6 cells of the glass alone, which PET-MAD quenched and r²SCAN relaxed. They are from PBE0 with 1/ε∞ of exact exchange, in one snapshot of PET-MAD's zero-point and 300 K vibrations. The channel's edges are HSE06's at r²SCAN's lattice, with the valence edge raised as spin–orbit coupling raises r²SCAN's. The code is our DFT code, but for the channel's lattice and spin–orbit shift and the glass's ε∞, which are VASP's.", "check_against_measurements": {"summary": "This method failed its check, against internal photoemission from one group on 12 channels and photoemission from seven groups on silicon. Between channels, a change in the insulator's conduction edge over the channel's valence edge was 0.68 eV off (root mean square), where 0.5 was allowed and predicting no change gives 0.70. A change of insulator was 0.69 eV off for electrons, against 0.64, and 0.87 for holes, against 0.92. Without silica, both were about twice as far off as predicting no change. Against internal photoemission, the conduction edges of insulators other than silica lay 0.5 eV too low on silicon, on average, and 0.5 eV too high on germanium. Barriers for holes were 0.7 eV too high on average, and Al₂O₃'s and HfO₂'s on silicon 0.9 to 2.3 eV too high. Nine of the alloy channels weren't compared, SiGe among them. The channel's gap, which the barrier for electrons subtracts, is unchecked, as are the density, the permittivity and the bonds.", "properties": {}}, "caveats": ["The potential feels no long-range field, and it sets where the ions near the interface end up, and so the interface's dipole. Melting eight pairs again in r²SCAN moved their mean barriers by up to 0.7 eV, and the standard errors leave that out.", "A stack has a gap if r²SCAN gives it over 0.3 eV at its one k-point. The others are averaged in, and the mean is unsound if they are the majority.", "By our own rule, a cell is partly crystallised if its cations' strongest Bragg peak is over half a perfect crystal's. Glassy ones have 0.15 to 0.4 of it, and some lie between.", "The hybrid's gaps of these glasses can miss those of real films by about 2 eV either way. Silica's is 9.9 eV against a measured 8.9 (Afanas'ev and Stesmans, 2000)."], "against_photoemission": "This very pair wasn't compared. In the check's Al₂O₃ on InAlAs₂, the insulator's conduction edge over the channel's valence edge is 0.50 eV below one group's measured value, and the barrier for holes is 1.56 eV above what follows from that group's gap of the insulator. This design may miss by another amount.", "this_stack": {"electron_barrier_ev": 2.19, "hole_barrier_ev": 4.589, "r2scan_gap_at_one_k_point_ev": 1.82}, "mean_of_all_stacks": {"electron_barrier_ev": 2.585, "hole_barrier_ev": 4.193, "percent_with_a_gap": 100.0}, "partly_crystallised": false, "strongest_bragg_peak_of_the_cations": 0.171, "mean_atom_of_the_channel_faces": {"bonds_to_insulator_anions": 2.25, "bonds_to_insulator_cations": 0.375, "bonds_along_the_face": 0.0, "share_with_under_four_bonds": 0.062}, "largest_force_left_ev_angstrom": 0.033, "quench_ps": 13.8, "structure_from_learned_potential": {"lattice_angstrom": [[11.771, 0.0, 0.0], [0.0, 11.771, 0.0], [0.0, 0.0, 33.412]], "sites_fractional": [["Al", 0.0241, 0.0098, 0.4539], ["In", 0.2502, 0.2778, 0.4304], ["Al", 0.996, 0.519, 0.4444], ["In", 0.2687, 0.7499, 0.4336], ["Al", 0.4638, 0.9873, 0.4435], ["In", 0.7692, 0.2703, 0.4306], ["Al", 0.4727, 0.4336, 0.4504], ["In", 0.7473, 0.774, 0.4386], ["As", 0.1027, 0.3947, 0.393], ["As", 0.3745, 0.1211, 0.3937], ["As", 0.104, 0.8708, 0.4018], ["As", 0.4037, 0.6159, 0.3966], ["As", 0.6073, 0.376, 0.3947], ["As", 0.8998, 0.1164, 0.4012], ["As", 0.5983, 0.8819, 0.3979], ["As", 0.877, 0.6329, 0.3971], ["Al", 0.0028, 0.2496, 0.3531], ["In", 0.2395, 0.9925, 0.3534], ["Al", 0.9973, 0.751, 0.3534], ["In", 0.2557, 0.5083, 0.352], ["Al", 0.496, 0.2449, 0.3522], ["In", 0.7522, 0.0025, 0.3547], ["Al", 0.4974, 0.7467, 0.3515], ["In", 0.7475, 0.502, 0.3526], ["As", 0.1142, 0.125, 0.3083], ["As", 0.3858, 0.375, 0.3083], ["As", 0.1142, 0.625, 0.3083], ["As", 0.3858, 0.875, 0.3083], ["As", 0.6142, 0.125, 0.3083], ["As", 0.8858, 0.375, 0.3083], ["As", 0.6142, 0.625, 0.3083], ["As", 0.8858, 0.875, 0.3083], ["Al", 0.0, 0.0, 0.2642], ["In", 0.25, 0.25, 0.2642], ["Al", 0.0, 0.5, 0.2642], ["In", 0.25, 0.75, 0.2642], ["Al", 0.5, 0.0, 0.2642], ["In", 0.75, 0.25, 0.2642], ["Al", 0.5, 0.5, 0.2642], ["In", 0.75, 0.75, 0.2642], ["As", 0.1142, 0.375, 0.2202], ["As", 0.3858, 0.125, 0.2202], ["As", 0.1142, 0.875, 0.2202], ["As", 0.3858, 0.625, 0.2202], ["As", 0.6142, 0.375, 0.2202], ["As", 0.8858, 0.125, 0.2202], ["As", 0.6142, 0.875, 0.2202], ["As", 0.8858, 0.625, 0.2202], ["Al", 0.0, 0.25, 0.1761], ["In", 0.25, 0.0, 0.1761], ["Al", 0.0, 0.75, 0.1761], ["In", 0.25, 0.5, 0.1761], ["Al", 0.5, 0.25, 0.1761], ["In", 0.75, 0.0, 0.1761], ["Al", 0.5, 0.75, 0.1761], ["In", 0.75, 0.5, 0.1761], ["As", 0.1142, 0.125, 0.1321], ["As", 0.3858, 0.375, 0.1321], ["As", 0.1142, 0.625, 0.1321], ["As", 0.3858, 0.875, 0.1321], ["As", 0.6142, 0.125, 0.1321], ["As", 0.8858, 0.375, 0.1321], ["As", 0.6142, 0.625, 0.1321], ["As", 0.8858, 0.875, 0.1321], ["Al", 0.0045, 0.9995, 0.0851], ["In", 0.2524, 0.2429, 0.0858], ["Al", 0.0031, 0.4995, 0.0891], ["In", 0.2579, 0.7456, 0.0869], ["Al", 0.4983, 0.9971, 0.087], ["In", 0.7595, 0.2375, 0.09], ["Al", 0.4974, 0.5012, 0.0915], ["In", 0.7506, 0.7527, 0.0867], ["As", 0.1017, 0.3661, 0.0431], ["As", 0.3872, 0.1149, 0.0404], ["As", 0.1341, 0.8822, 0.042], ["As", 0.4082, 0.6283, 0.046], ["As", 0.6151, 0.3691, 0.0543], ["As", 0.8794, 0.1169, 0.0402], ["As", 0.6019, 0.861, 0.0405], ["As", 0.9083, 0.6384, 0.0441], ["Al", 0.9637, 0.2674, 0.9951], ["In", 0.2845, 0.9685, 0.9856], ["Al", 0.0522, 0.7398, 0.9965], ["In", 0.2485, 0.508, 0.0166], ["Al", 0.5135, 0.2496, 0.005], ["In", 0.7164, 0.0045, 0.9974], ["Al", 0.524, 0.7962, 0.9703], ["In", 0.7631, 0.4941, 0.0211], ["O", 0.1594, 0.9807, 0.9395], ["O", 0.9424, 0.9173, 0.6695], ["O", 0.8843, 0.3954, 0.4529], ["O", 0.193, 0.5431, 0.5324], ["O", 0.5832, 0.7103, 0.9252], ["O", 0.8716, 0.3065, 0.847], ["O", 0.171, 0.6559, 0.9848], ["O", 0.3288, 0.8333, 0.8485], ["O", 0.3682, 0.1409, 0.8729], ["O", 0.8654, 0.3728, 0.9785], ["Al", 0.0282, 0.2641, 0.561], ["O", 0.7685, 0.4215, 0.5279], ["O", 0.2707, 0.3241, 0.8393], ["O", 0.5234, 0.2416, 0.5329], ["O", 0.5446, 0.4527, 0.4988], ["O", 0.3668, 0.4066, 0.5509], ["O", 0.9111, 0.2042, 0.5846], ["O", 0.1856, 0.1061, 0.7822], ["O", 0.5935, 0.3972, 0.575], ["Si", 0.0565, 0.2536, 0.6878], ["Al", 0.0827, 0.1076, 0.923], ["Al", 0.8452, 0.6624, 0.767], ["O", 0.759, 0.8767, 0.8867], ["Al", 0.6387, 0.4502, 0.7018], ["O", 0.1335, 0.4587, 0.7969], ["O", 0.3671, 0.1122, 0.7409], ["Al", 0.0976, 0.4968, 0.6397], ["Al", 0.6188, 0.5626, 0.9194], ["O", 0.495, 0.9488, 0.8804], ["Al", 0.6714, 0.232, 0.7827], ["O", 0.5975, 0.5711, 0.8145], ["Si", 0.2502, 0.182, 0.7485], ["Si", 0.7886, 0.1516, 0.59], ["Al", 0.5616, 0.6669, 0.6421], ["O", 0.8107, 0.053, 0.6264], ["Al", 0.85, 0.3917, 0.7377], ["Si", 0.3392, 0.588, 0.6355], ["O", 0.6956, 0.2451, 0.487], ["O", 0.723, 0.2893, 0.915], ["O", 0.2419, 0.5073, 0.6152], ["Al", 0.6711, 0.4619, 0.7859], ["Si", 0.1943, 0.1628, 0.5015], ["O", 0.7874, 0.874, 0.561], ["Si", 0.2276, 0.7533, 0.8647], ["Si", 0.2578, 0.3981, 0.7991], ["O", 0.5336, 0.0742, 0.4791], ["Si", 0.717, 0.7574, 0.5607], ["O", 0.8439, 0.6989, 0.6403], ["O", 0.2807, 0.309, 0.7632], ["Al", 0.5717, 0.2129, 0.6434], ["O", 0.0029, 0.529, 0.6021], ["O", 0.5296, 0.964, 0.7284], ["Si", 0.8815, 0.4142, 0.5023], ["O", 0.6016, 0.0689, 0.6587], ["O", 0.7412, 0.4868, 0.8922], ["O", 0.8416, 0.6974, 0.7149], ["O", 0.6907, 0.5173, 0.9636], ["O", 0.7131, 0.8923, 0.6747], ["O", 0.3264, 0.7237, 0.6219], ["O", 0.0515, 0.7173, 0.5284], ["Al", 0.442, 0.1882, 0.4938], ["O", 0.139, 0.3315, 0.5831], ["Si", 0.6036, 0.7095, 0.8025], ["Si", 0.6693, 0.1706, 0.9335], ["O", 0.9952, 0.7967, 0.9543], ["O", 0.7532, 0.9949, 0.4808], ["O", 0.8211, 0.6595, 0.5588], ["O", 0.8174, 0.5088, 0.774], ["O", 0.5038, 0.4753, 0.9109], ["Al", 0.6813, 0.3931, 0.6165], ["Si", 0.2054, 0.6613, 0.6984], ["O", 0.4386, 0.6146, 0.5444], ["O", 0.767, 0.0741, 0.9378], ["O", 0.7244, 0.1034, 0.5519], ["Al", 0.8489, 0.8106, 0.6766], ["O", 0.5667, 0.1426, 0.9042], ["O", 0.1968, 0.2936, 0.4901], ["O", 0.2554, 0.7909, 0.6905], ["O", 0.1872, 0.9349, 0.5341], ["O", 0.617, 0.7308, 0.5956], ["O", 0.4214, 0.2938, 0.4571], ["O", 0.4436, 0.969, 0.8006], ["Al", 0.8829, 0.1409, 0.7369], ["O", 0.0017, 0.1284, 0.8226], ["Si", 0.0627, 0.0486, 0.7884], ["O", 0.6346, 0.7468, 0.5223], ["Al", 0.466, 0.5636, 0.7752], ["O", 0.3218, 0.3335, 0.9131], ["O", 0.1036, 0.1372, 0.5396], ["Si", 0.7352, 0.0272, 0.668], ["Al", 0.8267, 0.0036, 0.8946], ["O", 0.4515, 0.235, 0.617], ["O", 0.3597, 0.9003, 0.4632], ["O", 0.4497, 0.3471, 0.975], ["O", 0.7719, 0.5051, 0.6233], ["O", 0.7057, 0.2394, 0.6149], ["O", 0.1728, 0.6925, 0.8251], ["Al", 0.7753, 0.4146, 0.94], ["Si", 0.3536, 0.8166, 0.6574], ["O", 0.0678, 0.9198, 0.803], ["O", 0.7321, 0.734, 0.7899], ["O", 0.7966, 0.1013, 0.8573], ["O", 0.9745, 0.334, 0.5204], ["Al", 0.2206, 0.4399, 0.5664], ["O", 0.3878, 0.9479, 0.6543], ["O", 0.6066, 0.353, 0.6639], ["O", 0.0728, 0.376, 0.6692], ["Al", 0.8346, 0.9198, 0.5137], ["Al", 0.8763, 0.5934, 0.6025], ["Si", 0.276, 0.2461, 0.8787], ["Al", 0.2897, 0.6701, 0.9523], ["Al", 0.4668, 0.3134, 0.5749], ["O", 0.7096, 0.3363, 0.7466], ["O", 0.3211, 0.1184, 0.5102], ["O", 0.2531, 0.7381, 0.4967], ["Al", 0.9165, 0.6794, 0.517], ["O", 0.5591, 0.7944, 0.8398], ["Al", 0.7421, 0.3562, 0.8646], ["Si", 0.8776, 0.178, 0.8303], ["O", 0.9884, 0.0502, 0.7484], ["O", 0.3754, 0.7888, 0.9671], ["O", 0.6277, 0.1804, 0.9799], ["O", 0.3156, 0.5821, 0.684], ["O", 0.4933, 0.7798, 0.6685], ["O", 0.3303, 0.5245, 0.957], ["Al", 0.6718, 0.1024, 0.5018], ["O", 0.8518, 0.786, 0.4882], ["O", 0.813, 0.1757, 0.7847], ["O", 0.3516, 0.499, 0.7954], ["Al", 0.9699, 0.0257, 0.6366], ["Al", 0.7903, 0.5956, 0.6744], ["O", 0.6032, 0.9092, 0.9505], ["Al", 0.5043, 0.7427, 0.5492], ["O", 0.4217, 0.8585, 0.5457], ["O", 0.158, 0.1889, 0.8898], ["O", 0.2623, 0.6814, 0.9019], ["O", 0.1014, 0.6174, 0.6715], ["O", 0.4695, 0.5576, 0.6277], ["O", 0.0056, 0.1518, 0.6616], ["Si", 0.4757, 0.0471, 0.7608], ["Si", 0.0743, 0.9968, 0.5459], ["O", 0.7779, 0.1027, 0.7043], ["Si", 0.4206, 0.5049, 0.5185], ["O", 0.1671, 0.2026, 0.7106], ["O", 0.9794, 0.6821, 0.7935], ["Si", 0.4508, 0.8873, 0.8381], ["O", 0.139, 0.0945, 0.4636], ["O", 0.6404, 0.595, 0.6792], ["Si", 0.448, 0.071, 0.9034], ["Al", 0.1191, 0.6003, 0.7868], ["O", 0.0281, 0.192, 0.9594], ["Al", 0.3094, 0.8738, 0.5139], ["O", 0.1797, 0.6502, 0.7447], ["O", 0.4964, 0.7087, 0.7719], ["O", 0.9783, 0.9766, 0.5076], ["O", 0.9469, 0.2786, 0.7249], ["Si", 0.4038, 0.4187, 0.9372], ["Al", 0.5238, 0.9344, 0.6781], ["Al", 0.0546, 0.8862, 0.9204], ["O", 0.5631, 0.4823, 0.7467], ["O", 0.5631, 0.1425, 0.7766], ["O", 0.1022, 0.8184, 0.8745], ["O", 0.799, 0.4638, 0.6974], ["O", 0.3968, 0.0459, 0.9459], ["Al", 0.0506, 0.7906, 0.8221], ["O", 0.6591, 0.3437, 0.8207], ["O", 0.1131, 0.6064, 0.4601], ["Si", 0.1512, 0.6466, 0.5059], ["O", 0.974, 0.0049, 0.904], ["Al", 0.6234, 0.8496, 0.9014], ["Al", 0.6379, 0.3522, 0.523], ["O", 0.3621, 0.511, 0.4751], ["O", 0.0211, 0.9866, 0.5893], ["O", 0.9282, 0.5464, 0.4951]]}, "structure_after_r2scan": {"lattice_angstrom": [[11.771, 0.0, 0.0], [0.0, 11.771, 0.0], [0.0, 0.0, 33.412]], "sites_fractional": [["Al", 0.0276, 0.0117, 0.452], ["In", 0.2515, 0.2775, 0.4294], ["Al", 0.9983, 0.519, 0.4437], ["In", 0.271, 0.7499, 0.4333], ["Al", 0.467, 0.9884, 0.4429], ["In", 0.7722, 0.2697, 0.4307], ["Al", 0.4723, 0.4381, 0.4495], ["In", 0.7481, 0.7673, 0.4371], ["As", 0.1045, 0.3948, 0.3928], ["As", 0.376, 0.1212, 0.3935], ["As", 0.1061, 0.8689, 0.4017], ["As", 0.4063, 0.6161, 0.3965], ["As", 0.6096, 0.3749, 0.3951], ["As", 0.9021, 0.1176, 0.4004], ["As", 0.6009, 0.8811, 0.398], ["As", 0.8789, 0.6312, 0.3963], ["Al", 0.0039, 0.2507, 0.3527], ["In", 0.2399, 0.9924, 0.3533], ["Al", 0.9982, 0.7514, 0.3529], ["In", 0.2568, 0.5087, 0.3519], ["Al", 0.4973, 0.2456, 0.352], ["In", 0.7532, 0.0031, 0.3547], ["Al", 0.4991, 0.7476, 0.3513], ["In", 0.7472, 0.5007, 0.3523], ["As", 0.1142, 0.125, 0.3083], ["As", 0.3858, 0.375, 0.3083], ["As", 0.1142, 0.625, 0.3083], ["As", 0.3858, 0.875, 0.3083], ["As", 0.6142, 0.125, 0.3083], ["As", 0.8858, 0.375, 0.3083], ["As", 0.6142, 0.625, 0.3083], ["As", 0.8858, 0.875, 0.3083], ["Al", 0.0, 0.0, 0.2642], ["In", 0.25, 0.25, 0.2642], ["Al", 0.0, 0.5, 0.2642], ["In", 0.25, 0.75, 0.2642], ["Al", 0.5, 0.0, 0.2642], ["In", 0.75, 0.25, 0.2642], ["Al", 0.5, 0.5, 0.2642], ["In", 0.75, 0.75, 0.2642], ["As", 0.1142, 0.375, 0.2202], ["As", 0.3858, 0.125, 0.2202], ["As", 0.1142, 0.875, 0.2202], ["As", 0.3858, 0.625, 0.2202], ["As", 0.6142, 0.375, 0.2202], ["As", 0.8858, 0.125, 0.2202], ["As", 0.6142, 0.875, 0.2202], ["As", 0.8858, 0.625, 0.2202], ["Al", 0.0, 0.25, 0.1761], ["In", 0.25, 0.0, 0.1761], ["Al", 0.0, 0.75, 0.1761], ["In", 0.25, 0.5, 0.1761], ["Al", 0.5, 0.25, 0.1761], ["In", 0.75, 0.0, 0.1761], ["Al", 0.5, 0.75, 0.1761], ["In", 0.75, 0.5, 0.1761], ["As", 0.1142, 0.125, 0.1321], ["As", 0.3858, 0.375, 0.1321], ["As", 0.1142, 0.625, 0.1321], ["As", 0.3858, 0.875, 0.1321], ["As", 0.6142, 0.125, 0.1321], ["As", 0.8858, 0.375, 0.1321], ["As", 0.6142, 0.625, 0.1321], ["As", 0.8858, 0.875, 0.1321], ["Al", 0.0044, 0.9996, 0.0848], ["In", 0.2526, 0.2428, 0.086], ["Al", 0.0038, 0.4987, 0.0888], ["In", 0.2566, 0.7475, 0.0868], ["Al", 0.4979, 0.9972, 0.0867], ["In", 0.7601, 0.2368, 0.0902], ["Al", 0.4966, 0.5026, 0.0909], ["In", 0.7517, 0.751, 0.0871], ["As", 0.1016, 0.3639, 0.0425], ["As", 0.3871, 0.1159, 0.0396], ["As", 0.1329, 0.8831, 0.0409], ["As", 0.4071, 0.6308, 0.0448], ["As", 0.6152, 0.369, 0.0543], ["As", 0.8799, 0.118, 0.0391], ["As", 0.5997, 0.8567, 0.0406], ["As", 0.9092, 0.6393, 0.044], ["Al", 0.9629, 0.269, 0.994], ["In", 0.2845, 0.9697, 0.9846], ["Al", 0.0493, 0.7393, 0.996], ["In", 0.2469, 0.5083, 0.0163], ["Al", 0.5128, 0.2535, 0.0052], ["In", 0.7123, 0.007, 0.9987], ["Al", 0.5207, 0.7985, 0.9705], ["In", 0.7632, 0.4945, 0.0214], ["O", 0.1564, 0.9813, 0.9394], ["O", 0.9609, 0.916, 0.668], ["O", 0.8887, 0.3946, 0.453], ["O", 0.197, 0.546, 0.5332], ["O", 0.5817, 0.7139, 0.9253], ["O", 0.8635, 0.3095, 0.8464], ["O", 0.1684, 0.6557, 0.9843], ["O", 0.3273, 0.8362, 0.8479], ["O", 0.3717, 0.146, 0.8698], ["O", 0.8639, 0.3752, 0.9781], ["Al", 0.0313, 0.2668, 0.5605], ["O", 0.7697, 0.4253, 0.5271], ["O", 0.2658, 0.3282, 0.839], ["O", 0.523, 0.2453, 0.5312], ["O", 0.5458, 0.4554, 0.4981], ["O", 0.3699, 0.4105, 0.5516], ["O", 0.912, 0.2052, 0.5824], ["O", 0.1784, 0.1105, 0.7824], ["O", 0.5962, 0.3966, 0.5745], ["Si", 0.05, 0.2579, 0.6876], ["Al", 0.0823, 0.1083, 0.9224], ["Al", 0.8443, 0.6652, 0.7666], ["O", 0.7558, 0.8795, 0.887], ["Al", 0.6274, 0.4685, 0.6979], ["O", 0.1315, 0.4629, 0.7961], ["O", 0.3586, 0.1154, 0.7409], ["Al", 0.0969, 0.4997, 0.6393], ["Al", 0.6178, 0.5664, 0.9201], ["O", 0.4946, 0.9525, 0.8788], ["Al", 0.6653, 0.2336, 0.784], ["O", 0.5945, 0.5729, 0.8126], ["Si", 0.2427, 0.1861, 0.7489], ["Si", 0.7902, 0.1541, 0.5904], ["Al", 0.5596, 0.6857, 0.6402], ["O", 0.8128, 0.0544, 0.6264], ["Al", 0.8408, 0.3961, 0.7363], ["Si", 0.3353, 0.5977, 0.6349], ["O", 0.6977, 0.2481, 0.4871], ["O", 0.7203, 0.2921, 0.9154], ["O", 0.2423, 0.5103, 0.6156], ["Al", 0.6684, 0.4618, 0.7844], ["Si", 0.1958, 0.1655, 0.5001], ["O", 0.7912, 0.8799, 0.5589], ["Si", 0.2261, 0.7564, 0.8645], ["Si", 0.2552, 0.4019, 0.7988], ["O", 0.5356, 0.0772, 0.4782], ["Si", 0.7208, 0.7637, 0.5591], ["O", 0.8526, 0.7016, 0.6397], ["O", 0.2772, 0.3124, 0.7629], ["Al", 0.5764, 0.2179, 0.6431], ["O", 0.0046, 0.5298, 0.601], ["O", 0.5182, 0.9737, 0.7249], ["Si", 0.8837, 0.4186, 0.502], ["O", 0.6002, 0.0671, 0.6562], ["O", 0.7378, 0.49, 0.8923], ["O", 0.8475, 0.699, 0.7143], ["O", 0.6897, 0.5206, 0.9639], ["O", 0.7305, 0.8907, 0.6742], ["O", 0.3115, 0.7315, 0.6208], ["O", 0.0537, 0.7182, 0.5279], ["Al", 0.443, 0.1915, 0.4919], ["O", 0.1436, 0.3311, 0.5831], ["Si", 0.6016, 0.7122, 0.8011], ["Si", 0.6681, 0.1723, 0.9337], ["O", 0.9935, 0.7943, 0.953], ["O", 0.7568, 0.0047, 0.4811], ["O", 0.824, 0.6653, 0.5579], ["O", 0.8144, 0.5125, 0.7728], ["O", 0.5033, 0.4788, 0.911], ["Al", 0.6846, 0.3978, 0.6157], ["Si", 0.2023, 0.6668, 0.6981], ["O", 0.4437, 0.6185, 0.543], ["O", 0.7656, 0.076, 0.938], ["O", 0.717, 0.11, 0.5538], ["Al", 0.8637, 0.813, 0.676], ["O", 0.5671, 0.1445, 0.9035], ["O", 0.1975, 0.2964, 0.4891], ["O", 0.2483, 0.7976, 0.6902], ["O", 0.19, 0.9379, 0.5329], ["O", 0.6194, 0.7406, 0.5937], ["O", 0.4223, 0.2977, 0.4555], ["O", 0.4413, 0.9684, 0.7989], ["Al", 0.8738, 0.1447, 0.737], ["O", 0.9959, 0.1331, 0.8228], ["Si", 0.0552, 0.0531, 0.7885], ["O", 0.6394, 0.7506, 0.5203], ["Al", 0.4648, 0.5668, 0.7748], ["O", 0.3249, 0.3338, 0.912], ["O", 0.1049, 0.1403, 0.5381], ["Si", 0.7348, 0.0248, 0.6673], ["Al", 0.8246, 0.0058, 0.8951], ["O", 0.4565, 0.2336, 0.6161], ["O", 0.3626, 0.9005, 0.4624], ["O", 0.4481, 0.3499, 0.9749], ["O", 0.7736, 0.511, 0.6225], ["O", 0.7126, 0.2444, 0.6171], ["O", 0.1716, 0.6968, 0.8244], ["Al", 0.7731, 0.4178, 0.9401], ["Si", 0.3392, 0.8267, 0.6551], ["O", 0.0597, 0.9239, 0.8029], ["O", 0.73, 0.7367, 0.7885], ["O", 0.7921, 0.1031, 0.8579], ["O", 0.9793, 0.3443, 0.5216], ["Al", 0.2231, 0.4418, 0.5668], ["O", 0.3623, 0.9609, 0.6523], ["O", 0.6026, 0.3628, 0.662], ["O", 0.0684, 0.3809, 0.6693], ["Al", 0.8387, 0.9235, 0.5115], ["Al", 0.8796, 0.5976, 0.6015], ["Si", 0.2771, 0.248, 0.8778], ["Al", 0.287, 0.6711, 0.9521], ["Al", 0.4691, 0.3131, 0.574], ["O", 0.7073, 0.3371, 0.7489], ["O", 0.3226, 0.1215, 0.5087], ["O", 0.2551, 0.7393, 0.4964], ["Al", 0.9188, 0.6837, 0.5156], ["O", 0.5564, 0.7957, 0.8383], ["Al", 0.7351, 0.36, 0.8649], ["Si", 0.871, 0.1805, 0.8305], ["O", 0.9814, 0.0566, 0.7484], ["O", 0.372, 0.7918, 0.9661], ["O", 0.6247, 0.1814, 0.9797], ["O", 0.315, 0.5917, 0.6836], ["O", 0.4843, 0.8012, 0.6633], ["O", 0.3268, 0.5251, 0.9559], ["Al", 0.6715, 0.1067, 0.5028], ["O", 0.8559, 0.7899, 0.4862], ["O", 0.8056, 0.1737, 0.7853], ["O", 0.3505, 0.5012, 0.7947], ["Al", 0.9748, 0.0279, 0.6359], ["Al", 0.7899, 0.603, 0.6733], ["O", 0.5965, 0.9139, 0.9506], ["Al", 0.5087, 0.7467, 0.5466], ["O", 0.4248, 0.8617, 0.5446], ["O", 0.1615, 0.1872, 0.8895], ["O", 0.2603, 0.6834, 0.9014], ["O", 0.1003, 0.6205, 0.6708], ["O", 0.4669, 0.576, 0.6265], ["O", 0.0032, 0.1572, 0.6601], ["Si", 0.4685, 0.0509, 0.76], ["Si", 0.0769, 1.0, 0.5446], ["O", 0.7718, 0.1057, 0.7032], ["Si", 0.4222, 0.5072, 0.5183], ["O", 0.1596, 0.2076, 0.7111], ["O", 0.9779, 0.6855, 0.7934], ["Si", 0.4496, 0.8891, 0.8372], ["O", 0.1416, 0.0971, 0.4621], ["O", 0.6385, 0.6119, 0.6766], ["Si", 0.4475, 0.0751, 0.9015], ["Al", 0.1166, 0.6046, 0.7867], ["O", 0.0254, 0.1953, 0.9574], ["Al", 0.3115, 0.8753, 0.513], ["O", 0.1761, 0.6541, 0.7443], ["O", 0.4946, 0.7117, 0.7704], ["O", 0.9824, 0.9791, 0.5061], ["O", 0.9373, 0.2826, 0.7233], ["Si", 0.4032, 0.4208, 0.937], ["Al", 0.4985, 0.9561, 0.6746], ["Al", 0.052, 0.8876, 0.9204], ["O", 0.5599, 0.4877, 0.7444], ["O", 0.5566, 0.1452, 0.7758], ["O", 0.1008, 0.8216, 0.8739], ["O", 0.7855, 0.4708, 0.697], ["O", 0.3902, 0.0506, 0.943], ["Al", 0.0489, 0.7942, 0.8221], ["O", 0.6508, 0.3468, 0.8212], ["O", 0.1155, 0.6049, 0.4604], ["Si", 0.1539, 0.6472, 0.5058], ["O", 0.9723, 0.0061, 0.9034], ["Al", 0.6211, 0.8536, 0.9026], ["Al", 0.6397, 0.355, 0.5221], ["O", 0.3614, 0.5123, 0.4753], ["O", 0.0235, 0.9904, 0.588], ["O", 0.9259, 0.5512, 0.4934]]}, "definitions": "The barrier for holes is the channel's valence edge less the insulator's, and that for electrons is the insulator's conduction edge less the channel's. By our own rule, the glass's valence edge passes over one filled level for every 20 anions, which in oxides usually puts it 0.2 to 0.7 eV under the highest, and with nitrogen can put it further. Its conduction edge passes over up to as many empty levels that are spread over fewer than ten atoms.", "run_times": ["r²SCAN and HSE06 on the channel's crystal in our DFT code (8 atoms): 322 s on 16 vCPUs (Intel Xeon).", "melt, quench and vibrations of the glass with PET-MAD, 6 runs (116 atoms): 2,317 to 2,415 s each on 4 vCPUs (AMD EPYC).", "r²SCAN relaxation of the glass in our DFT code, 6 runs (116 atoms): 118 to 211 s each on 16 vCPUs (AMD EPYC, Intel Xeon).", "levels of the glass in our DFT code, once with HSE06 and twice with dielectric-dependent PBE0, 6 runs (116 atoms): 167 to 314 s each on 16 vCPUs (AMD EPYC, Intel Xeon).", "melt and quench of the insulator on the channel with PET-MAD, 10 runs (262 atoms): 750 to 1,568 s each on 16 vCPUs (AMD EPYC, Intel Xeon).", "r²SCAN relaxation of the stack in our DFT code, 10 runs (262 atoms): 195 to 377 s each on 16 vCPUs (AMD EPYC, Intel Xeon)."]}